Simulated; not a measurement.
{"title": "H₂O breaking the Ge–Ge back bond of (*Ge)₂GeF₂, on Ge(111), with one H on each top Ge atom (after 1 HF)", "sort": "cleavage of a back bond", "process": "chemical etching, by neutral molecules or atoms in a vacuum, with no ions, light or solvent", "equation": "(*Ge)₂GeF₂ + H₂O(g) → (*Ge)GeF₂(OH) + *GeH", "notation": "A star marks an atom that is bound to the rest of the solid, a dot a dangling bond, and (g) one molecule or atom in the gas.", "surface": "Ge(111), with one H on each top Ge atom. On the reacting Ge atom, F took the place of H. The surface had already been through (*Ge)₃GeF + HF(g) → (*Ge)₂GeF₂ + *GeH. Each earlier step gave the lowest such product that a search found, whatever its barrier.", "molecules": ["H₂O, water"], "series": [{"series": "A molecule breaks one of a surface atom's bonds (the proton's relay: none; the surface: Ge(111), with one H on each top Ge atom; the site: 1; the bond: to *Ge (a back bond); the atom's end groups: F₂; the atom's bonds to the solid: 2; the earlier steps: 1 × HF)", "what_changes": "the etchant", "here": "H₂O"}, {"series": "A molecule breaks one of a surface atom's bonds (the etchant: H₂O; the proton's relay: none; the atom's end groups: F₂; the atom's bonds to the solid: 2; the earlier steps: 1 × HF; the kind of bond: one to the solid)", "what_changes": "the surface and its site, and where an atom has unlike bonds the one that breaks", "here": "Ge(111), with one H on each top Ge atom; site 1; (*Ge)₂GeF₂; bond to *Ge (a back bond)"}, {"series": "A molecule breaks one of a surface atom's bonds (the etchant: H₂O; the proton's relay: none; the surface: Ge(111), with one H on each top Ge atom; the site: 1; the atom's end groups at first: F; the kind of bond: one to the solid; the earlier steps' gas: HF)", "what_changes": "the number of earlier steps on that atom", "here": "1, (*Ge)₂GeF₂, bond to *Ge (a back bond)"}], "method": {"slab": "The slab was cut from the bulk crystal, with 3 bilayers and an H-capped back. The lowest bilayer and its H are held. For this record DFT relaxed all but the 27 held atoms of the slab's 74 (Ge₅₄H₁₈F₂), in a periodic cell of 12.00 by 12.00 Å at 120° (1.25 nm²) that is 27.5 Å high. The cell's sides and the held atoms' places were set beforehand, with our DFT code, another plane-wave PAW code.", "dft": "Plane-wave PAW DFT in VASP 6.6.1, with a cutoff of 500 eV, a 2×2 mesh of k-points shifted from Γ by 0.5 and 0.5 of a step, Gaussian smearing of 0.01 eV and a dipole correction. Each gas is one molecule in a box, at the same cutoff. The PAW datasets are VASP's F_GW_new, Ge_GW, Ge_d, H_GW and O_GW_new, whose projectors are applied in real space on slabs. Of an element's two, the one with the d shell as valence is for its atoms in the bonds that the search named, those that leave, those bound to N, O or F before the step, and a gas's. Structures were converged on r²SCAN+rVV10's own forces, to 0.045 eV/Å unless a doubt says otherwise, by our optimiser, in which a learned potential only chooses the next point. Each energy is then a single point from a fresh start, with its total moment held at a whole number. Where a closed shell on a slab had orbitals that polarise easily, or a narrow gap, a start with opposed moments was tried too, and a triplet if that won, if the gap was narrow or, in r²SCAN+rVV10, if one atom had filled and empty levels close together. A molecule with a small gap was tried at other total moments. Other methods began from r²SCAN+rVV10's moments, and on a slab kept an open shell's total. The lowest state is given, and that search can miss a lower one. The values in HSE06-D3(BJ), rev-vdW-DF2 and RPBE are such single points on r²SCAN+rVV10's structures, and not those methods' own minima or saddles. RPBE has no dispersion term, so can put a state that dispersion binds, as it does a large adsorbed molecule, far too high. The values on a finer k-mesh are single points on the same structures. Short launches in RPBE start each run, seed its spins, and print the charges of r²SCAN+rVV10's orbitals, which they then hold still. Their energies and forces, of which VASP can warn, aren't used. HSE06's exact exchange is on VASP's coarser grid (PRECFOCK = Fast), which by an estimate puts about 1% of such cases off by 0.02 to 0.05 eV, or over 10% of a small value.", "search": "Paths were searched with the potential PET-MAD (PET-MAD-S 1.6, learned from r²SCAN without spin), with D3(BJ) added. From 2 choices of reacting atoms it relaxed 98 poses with the bonds half made, tried to climb from 4 of them to saddles, and drove the bonds from 10 other starts, and found 12 paths, repeats included. 2 of the lowest paths were then tried in DFT. The record gives one that runs downhill from the gas if there is one, and otherwise the lowest, preferring those without side reactions. Each saddle has a negative curvature in DFT, and was followed down on both sides. A lower path, or another reaction altogether, may exist. Any barrier between the gas and the path's start wasn't searched for in DFT. Beside those counts, a second search from 24 new starts, with another learned potential, offered DFT one further path. The lowest product was also sought by a second search, from new starts.", "clusters": "A value “on a cluster” is the slab's in HSE06-D3(BJ), plus the named method's less HSE06-D3(BJ)'s on H14F2Ge6O, which is cut from each structure around the reacting atoms, with H on its 10 cut bonds. A gas is its own cluster. Those runs are PySCF's, all-electron and scalar-relativistic (X2C), with density fitting and no counterpoise correction. The functionals are in x2c-TZVPPall with added diffuse functions, and the VV10 and rVV10 terms are evaluated on densities that were converged without them. Whatever the cluster leaves out, such as most of a molecule's binding by dispersion, stays the hybrid's. As a test of the cut, the change from r²SCAN+rVV10 to HSE06-D3(BJ) in the barrier differs by 0.04 eV between cluster and slab, or 3% of that value. In six steps of deposition, ωB97M-V's values on a cluster lay a mean 0.07 eV (6%) from its values on the whole slab in our DFT code, mostly binding more, and 0.19 eV (25%) for one adsorption.", "zero_point_terms": "They are harmonic, from the vibrations of 13 atoms at and around the reacting bonds, with all the others held. DFT's are from central differences of 0.03 Å, which soften the turning of an X–H, so that a free H₂'s or HF's reads up to about 200i cm⁻¹. "}, "known_errors": ["Where 17 saddles from the same search were set against experiments, mostly for small molecules on silicon and metals, r²SCAN+rVV10's energy from the gas was off by 0.38 eV on average (70% of their mean size), and too low in 16. Against seven measured activation energies of eliminations from silanes, halodisilanes and germanes in the gas, r²SCAN+rVV10 with zero-point terms was off by 0.18 eV on average (8%), and missed our mark on the changes between like reactions (0.28 eV off, or about 100% of their mean size). On those molecules ωB97M-V (7%) and CCSD(T) (5%) met our marks. The highest step of one atom's removal didn't predict the measured activation energies of eight whole etches of Si and SiO₂, and missed our mark. Three of those, all by halogens or their atoms, had a stage for which no path to a stable product was found, and the other five were off by 0.8 eV on average (about 80%). These checks, and any counts of repeated searches, are from calculations in our DFT code, another code. The quickest 26 of 28 steps that were searched afresh in both codes had the same sort of outcome, though in one a search found only a part of the path. Their r²SCAN+rVV10 barriers and other energies differed by a mean 0.018 eV (under 2%), and by at most 0.05 eV but for two reaction energies (0.13 and 0.28 eV), whose searches probably found different products. The other 2 weren't compared.", "In a random 44 steps with a whole barrier, a harder search from another seed moved that by a mean 0.04 eV (3%), and lowered no highest saddle by over 0.05 eV, but in two it found only a barrier 0.3 or 0.5 eV (5 or 48%) higher. Of eight with a partial or stray path, it lowered one by 1.05 eV (75% of those barriers' mean). Of 11 with no barrier, it gave a saddle in one. ", "Energies are electronic ones, extrapolated to no smearing, with no zero-point, thermal or entropy terms and no spin–orbit coupling. They hold for this slab and coverage, and the slab's size wasn't varied for this case.", "A surface that earlier steps prepared may not be in its lowest form. "], "reacting_bonds": {"mechanism_searched": "The reacting Ge atom gains OH, and the Ge atom from which it parts gains H.", "site_and_mechanism": "directly", "bonds_to_form": ["Ge46–O75", "Ge37–H76"], "bonds_to_break": ["O75–H76", "Ge46–Ge37"]}, "outcome": "One saddle was found on the path.", "values": [{"quantity": "barrier", "definition": "The energy of the saddle less that of the adsorbed complex. The path itself starts 0.05 eV above the latter, and no barrier between those two was calculated.", "eV": {"r²SCAN+rVV10": 1.5, "HSE06-D3(BJ)": 1.62, "rev-vdW-DF2": 1.42, "RPBE": 1.56, "ωB97M-V on a cluster": 1.71, "r²SCAN+rVV10 on a finer k-mesh": 1.49}, "agreement": "The slab's 3 methods with dispersion span 0.20 eV, or 13% of r²SCAN+rVV10's value.", "zero_point_term_to_add_eV": {"r²SCAN+rVV10": -0.13}}, {"quantity": "saddle's energy from the gas", "definition": "The energy of the saddle less that of the reactants apart. It's negative where the saddle lies below the gas's level.", "eV": {"r²SCAN+rVV10": 1.14, "HSE06-D3(BJ)": 1.32, "rev-vdW-DF2": 1.12, "RPBE": 1.56, "ωB97M-V on a cluster": 1.38, "r²SCAN+rVV10 on a finer k-mesh": 1.13}, "agreement": "The slab's 3 methods with dispersion agree on the sign, and span 0.20 eV, or 18% of r²SCAN+rVV10's value. RPBE, without dispersion, has the same sign as r²SCAN+rVV10.", "zero_point_term_to_add_eV": {"r²SCAN+rVV10": -0.05}}, {"quantity": "reverse barrier", "definition": "The energy of the saddle less that of the path's end.", "eV": {"r²SCAN+rVV10": 0.97, "HSE06-D3(BJ)": 1.03, "rev-vdW-DF2": 0.86, "RPBE": 0.95, "ωB97M-V on a cluster": 1.23, "r²SCAN+rVV10 on a finer k-mesh": 0.98}, "agreement": "The slab's 3 methods with dispersion span 0.17 eV, or 18% of r²SCAN+rVV10's value.", "zero_point_term_to_add_eV": {"r²SCAN+rVV10": -0.05}}, {"quantity": "adsorption energy", "definition": "The energy of the adsorbed complex less that of the reactants apart. It's negative where the gas binds, before it reacts. Only places near the reacting sites were searched.", "eV": {"r²SCAN+rVV10": -0.36, "HSE06-D3(BJ)": -0.3, "rev-vdW-DF2": -0.3, "RPBE": -0.01, "ωB97M-V on a cluster": -0.33, "r²SCAN+rVV10 on a finer k-mesh": -0.36}, "agreement": "The slab's 3 methods with dispersion agree on the sign, and span 0.06 eV, or 17% of r²SCAN+rVV10's value.", "zero_point_term_to_add_eV": {"r²SCAN+rVV10": 0.07}}, {"quantity": "reaction energy", "definition": "The energy of the path's end less that of the reactants apart. It's negative where the step releases energy. The product is the minimum in which this path ends, and may not be the lowest.", "eV": {"r²SCAN+rVV10": 0.17, "HSE06-D3(BJ)": 0.29, "rev-vdW-DF2": 0.26, "RPBE": 0.61, "ωB97M-V on a cluster": 0.15, "r²SCAN+rVV10 on a finer k-mesh": 0.16}, "agreement": "The slab's 3 methods with dispersion agree on the sign, and span 0.12 eV, or 71% of r²SCAN+rVV10's value. RPBE, without dispersion, has the same sign as r²SCAN+rVV10.", "zero_point_term_to_add_eV": {"r²SCAN+rVV10": -0.01}}], "rate_constants": {"about": "log₁₀ of rates in s⁻¹ over one saddle at one site, by harmonic transition-state theory. Each takes its method's energies, and r²SCAN+rVV10's quantum vibrations of the atoms that the zero-point terms cover, with those under 50 cm⁻¹ raised to that. The spread is that of the methods with dispersion. It isn't the whole error, since tunnelling, other paths, anharmonic motion and the other atoms' entropy are left out. None is given where a barrier is too low for the theory, or from a molecule that the method binds by under 3kT. They haven't been checked against measurements, and aren't rates of growth or etching.", "tables": [{"of": "From the gas over the saddle. It's for a free site and an ideal gas at 1 Torr, and holds while adsorbed molecules mostly desorb again. None is given where they would mostly fill the site.", "rates": [{"celsius": 25, "log10_per_second": {"r²SCAN+rVV10": -15.8, "HSE06-D3(BJ)": -18.9, "rev-vdW-DF2": -15.5, "RPBE": -22.8, "ωB97M-V on a cluster": -19.9}, "spread_in_decades": 4.4}, {"celsius": 250, "log10_per_second": {"r²SCAN+rVV10": -8.1, "HSE06-D3(BJ)": -9.9, "rev-vdW-DF2": -7.9, "RPBE": -12.1, "ωB97M-V on a cluster": -10.4}, "spread_in_decades": 2.5}, {"celsius": 600, "log10_per_second": {"r²SCAN+rVV10": -3.8, "HSE06-D3(BJ)": -4.9, "rev-vdW-DF2": -3.7, "RPBE": -6.2, "ωB97M-V on a cluster": -5.2}, "spread_in_decades": 1.5}]}, {"of": "From the adsorbed complex over the saddle. The molecule can desorb instead, so this doesn't rank gases by how readily they react.", "rates": [{"celsius": 25, "log10_per_second": {"r²SCAN+rVV10": -11.4, "HSE06-D3(BJ)": -13.4, "rev-vdW-DF2": -9.9, "RPBE": null, "ωB97M-V on a cluster": -14.9}, "spread_in_decades": 5.0}, {"celsius": 250, "log10_per_second": {"r²SCAN+rVV10": -1.6, "HSE06-D3(BJ)": -2.7, "rev-vdW-DF2": -0.8, "RPBE": null, "ωB97M-V on a cluster": -3.6}, "spread_in_decades": 2.8}, {"celsius": 600, "log10_per_second": {"r²SCAN+rVV10": 3.6, "HSE06-D3(BJ)": null, "rev-vdW-DF2": null, "RPBE": null, "ωB97M-V on a cluster": 2.4}}]}, {"of": "Backwards from the path's end over the saddle.", "rates": [{"celsius": 25, "log10_per_second": {"r²SCAN+rVV10": -3.2, "HSE06-D3(BJ)": -4.3, "rev-vdW-DF2": -1.3, "RPBE": -2.9, "ωB97M-V on a cluster": -7.6}, "spread_in_decades": 6.3}, {"celsius": 250, "log10_per_second": {"r²SCAN+rVV10": 3.6, "HSE06-D3(BJ)": 2.9, "rev-vdW-DF2": 4.6, "RPBE": 3.7, "ωB97M-V on a cluster": 1.0}, "spread_in_decades": 3.6}, {"celsius": 600, "log10_per_second": {"r²SCAN+rVV10": 7.1, "HSE06-D3(BJ)": 6.7, "rev-vdW-DF2": 7.8, "RPBE": 7.2, "ωB97M-V on a cluster": 5.6}, "spread_in_decades": 2.2}]}]}, "notes": ["A separate search over sites and conformers found no product of this equation alone that lies more than 0.05 eV below this path's."], "states": {"about": "All of these are r²SCAN+rVV10's, unless a key names another method. An atom's number is its place in the cell, and a bonded neighbour is any atom within about 1.3 times the sum of the covalent radii, which at a saddle can be a mere contact. Energies count from the surface before the step, with any arriving gas far away. An imaginary wavenumber is from DFT's curvature along a direction that the optimiser's model gave, so its size is roughly a lower limit. Stiff vibrations are the harmonic ones above 1300 cm⁻¹, of the atoms around the reacting bonds alone. A slab's gap and edges are those of the whole thin slab at its k-points, surface states and underside included, so they aren't the material's own. Those points omit Γ, so they can overstate even the slab's gap, and serve only to compare states. Where a molecule has no bound empty level, its LUMO is a state of its box. The dipole is the whole cell's, and is positive where its positive end is on top. Bader's charges are left out where their basins were doubtful, and on a slab with covalent bonds between like atoms, where their signs can mislead. Hirshfeld's are on another scale, and are usually several times smaller. ", "in_order": [{"state": "the surface before the step", "is": "a minimum", "lengths_Å": {"Ge46–Ge37": 2.45}, "stiff_vibrations_per_cm": [2084, 2105], "bonded_neighbours_Å": {"Ge37": "Ge52 2.43, Ge47 2.44, Ge46 2.45, Ge28 2.47", "Ge46": "F73 1.76, F72 1.78, Ge40 2.45, Ge37 2.45"}, "hirshfeld_charges_e": {"Ge37": 0.01, "Ge46": 0.32}, "gap_eV": {"r²SCAN+rVV10": 1.55, "HSE06-D3(BJ)": 1.89}, "band_edges_from_the_vacuum_eV": {"r²SCAN+rVV10": {"highest_filled": -5.2, "lowest_empty": -3.65}, "HSE06-D3(BJ)": {"highest_filled": -5.38, "lowest_empty": -3.49}}, "dipole_e_Å": -0.34}, {"state": "the arriving gas", "is": "a molecule of H₂O", "lengths_Å": {"O75–H76": 0.96}, "stiff_vibrations_per_cm": [1629, 3778, 3882], "bonded_neighbours_Å": {"O75": "H76 0.96, H77 0.96", "H76": "O75 0.96"}, "hirshfeld_charges_e": {"O75": -0.31, "H76": 0.15}, "homo_lumo_gap_eV": {"r²SCAN+rVV10": 7.19, "HSE06-D3(BJ)": 7.95}}, {"state": "the adsorbed complex", "is": "a minimum off the path, the lowest that was found with the gas whole, which may lie at another site", "energy_eV": -0.36, "lengths_Å": {"O75–H76": 0.96, "H77–F72": 1.9, "H77–Ge46": 2.86}, "stiff_vibrations_per_cm": [1649, 2082, 2106, 3699, 3819], "bonded_neighbours_Å": {"Ge46": "F73 1.77, F72 1.80, Ge37 2.45, Ge40 2.45", "F72": "Ge46 1.80", "O75": "H76 0.96, H77 0.97", "H76": "O75 0.96", "H77": "O75 0.97"}, "hirshfeld_charges_e": {"Ge46": 0.32, "F72": -0.21, "O75": -0.29, "H76": 0.14, "H77": 0.11}, "gap_eV": {"r²SCAN+rVV10": 1.55, "HSE06-D3(BJ)": 1.88}, "dipole_e_Å": -0.33}, {"state": "the path's start", "is": "a minimum", "energy_eV": -0.31, "lengths_Å": {"Ge46–O75": 3.48, "Ge37–H76": 4.18, "O75–H76": 0.96, "Ge46–Ge37": 2.47}}, {"state": "the saddle", "is": "a saddle", "energy_eV": 1.14, "lengths_Å": {"Ge46–O75": 1.9, "Ge37–H76": 1.8, "O75–H76": 1.2, "Ge46–Ge37": 3.57}, "angles_deg": {"H76–O75–Ge46": 93, "Ge37–Ge46–O75": 57, "O75–H76–Ge37": 170, "Ge46–Ge37–H76": 34}, "imaginary_wavenumber_per_cm": 716, "stiff_vibrations_per_cm": [1350, 2033, 2045, 3686], "bonded_neighbours_Å": {"Ge37": "H76 1.80, Ge47 2.43, Ge28 2.43, Ge52 2.43", "Ge46": "F73 1.74, F72 1.75, O75 1.90, Ge40 2.48", "O75": "H77 0.97, H76 1.20, Ge46 1.90", "H76": "O75 1.20, Ge37 1.80"}, "hirshfeld_charges_e": {"Ge37": -0.06, "Ge46": 0.45, "O75": -0.18, "H76": 0.03}, "gap_eV": {"r²SCAN+rVV10": 1.4, "HSE06-D3(BJ)": 1.79}, "dipole_e_Å": -0.15}, {"state": "the path's end", "is": "a minimum", "energy_eV": 0.17, "lengths_Å": {"Ge46–O75": 1.78, "Ge37–H76": 1.52, "O75–H76": 2.47, "Ge46–Ge37": 3.8}, "stiff_vibrations_per_cm": [2079, 2087, 2123, 3761], "bonded_neighbours_Å": {"Ge37": "H76 1.52, Ge28 2.41, Ge47 2.41, Ge52 2.41", "Ge46": "F73 1.76, F72 1.76, O75 1.78, Ge40 2.47", "O75": "H77 0.97, Ge46 1.78", "H76": "Ge37 1.52"}, "hirshfeld_charges_e": {"Ge37": 0.05, "Ge46": 0.46, "O75": -0.29, "H76": -0.08}, "gap_eV": {"r²SCAN+rVV10": 1.51, "HSE06-D3(BJ)": 1.88}, "dipole_e_Å": -0.24}]}, "structures": {"about": "Positions in Å of the reacting groups and the atoms that hold them, with the vacuum along +z. The minima and saddles are r²SCAN+rVV10's. The slab is periodic in its plane, so two bonded atoms may be printed a cell apart.", "the path's start": "Ge28 2.03 8.06 11.69; Ge37 1.94 8.15 14.18; Ge40 6.10 8.22 14.10; Ge46 4.07 7.60 15.29; Ge47 1.97 10.49 14.88; Ge52 -0.06 6.97 14.91; F72 4.00 8.76 16.64; F73 4.38 6.22 16.39; O75 1.90 6.01 17.50; H76 1.80 6.75 18.11; H77 2.86 5.96 17.35", "the saddle": "Ge28 2.00 8.07 11.65; Ge37 2.13 8.05 14.08; Ge40 6.20 8.24 14.15; Ge46 4.98 7.27 16.07; Ge47 2.00 10.36 14.81; Ge52 0.03 7.05 14.77; F72 5.02 8.38 17.43; F73 5.80 5.89 16.78; O75 3.23 6.67 16.50; H76 2.76 7.11 15.48; H77 2.89 7.21 17.23", "the path's end": "Ge28 1.95 8.11 11.55; Ge37 1.99 8.16 13.95; Ge40 6.17 8.19 14.22; Ge46 4.94 7.33 16.19; Ge47 2.07 10.40 14.82; Ge52 0.10 6.94 14.84; F72 5.54 8.34 17.50; F73 5.63 5.80 16.70; O75 3.22 7.21 16.63; H76 3.33 7.47 14.18; H77 3.16 7.35 17.59"}, "run_times": ["search for the lowest product with the learned potential PET-MAD and D3(BJ), 2 runs (74 to 77 atoms): 142 to 366 s each on 16 vCPUs (AMD EPYC).", "relaxations with the learned potential PET-MAD and D3(BJ) (74 atoms): 155 s on 8 vCPUs (AMD EPYC).", "search for the step's paths with the learned potential PET-MAD and D3(BJ) (77 atoms): 1,466 s on 16 vCPUs (AMD EPYC).", "starts for a second search with the learned potential PET-MAD and D3(BJ) (77 atoms): 236 s on 8 vCPUs (AMD EPYC).", "searches for saddles and their ends with a learned potential, and not DFT (77 atoms): 46 s on one shared H100.", "single points on a second search's paths with the learned potential PET-MAD and D3(BJ) (77 atoms): 27 s on 4 vCPUs (AMD EPYC).", "first guesses at the step's saddles with the learned potential PET-MAD and D3(BJ) (77 atoms): 290 s on 16 vCPUs (AMD EPYC).", "relaxations with a learned potential, and not DFT (77 atoms): 41 s on one shared H100.", "checks of the proposed structures with the learned potential PET-MAD and D3(BJ) (77 atoms): 28 s on 8 vCPUs (AMD EPYC).", "single points of a molecule or a capped cluster in HSE06-D3(BJ), ωB97M-V, r²SCAN+rVV10, in a triple-zeta basis, in PySCF, 4 runs (20 to 23 atoms): 201 to 492 s each on 16 vCPUs (AMD EPYC, Intel Xeon).", "single points of a molecule or a capped cluster in HSE06-D3(BJ), ωB97M-V, r²SCAN+rVV10, in a triple-zeta basis, in PySCF (3 atoms): 12 s on 8 vCPUs (AMD EPYC)."]}